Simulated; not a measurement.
{"formula": "Pd3Pt2Ag", "space_group": "P4/mmm", "property": "surface energy and work function", "of": {"face": "(0 0 1)", "terminations": ["Pd, with Pt at 1.97 Å, Pd at 3.93 Å and Pt at 5.88 Å beneath it as cut", "Ag, with Pd at 2.07 Å beneath it as cut"]}, "method": {"name": "r²SCAN on a slab", "program": "dft", "known_error": "In our r²SCAN tests on four faces of Fe and Ni, work functions were 0.25 to 1.0 eV too low, and Fe's mean surface energy matched measurement; other magnets' are untested."}, "notes": ["The slab was started in the crystal's magnetic order, and no other was tried at the face.", "The surface stress is rough: in our test on one face of a metal, it went from 0.8 to 1.9 N/m with the mesh and the thickness.", "The moments are sizes, for each element's outermost atoms, however deep those lie. Each is within a sphere whose radius is about 0.4 of its atom's shortest bond, so a change in that bond at the face changes the value by that alone.", "The cut breaks 52.0 Pd–Ag (2.85 Å) bonds per nm², for the two new faces together.", "The slab's two sides differ, so its energy and stress are their means, and any pair of numbers is in the order of the terminations.", "The slab is bare and stoichiometric. A learned potential (PET-OMat) chose its cut and starting positions, from which r²SCAN relaxed it, with its middle held. A reconstruction may have been missed, and no other thickness was tried.", "The values leave out spin–orbit coupling."], "caution": "The crystal's structure or ground state is in some doubt; see the notes after the results.", "values": {"mean_surface_energy_J_per_m2": 1.42, "work_function_eV": [5.04, 4.34], "mean_tensile_surface_stress_averaged_over_directions_N_per_m": 1.4, "outer_atoms_move_out_from_slab_middle_A": [{"Pd": -0.05}, {"Ag": -0.03}], "moment_within_spheres_of_topmost_atoms_μB": [{"Pd": 0.12}, {"Pd": 0.04}], "their_moment_within_spheres_in_the_crystal_μB": [{"Pd": 0.15}, {"Pd": 0.15}]}, "structure": {"cell": {"a": 2.774, "c": 11.987}, "sites": [["Pd", "1a", 0, 0, 0], ["Pd", "2g", 0, 0, 0.3276], ["Pt", "2h", 0.5, 0.5, 0.1632], ["Ag", "1d", 0.5, 0.5, 0.5]], "relaxed_in": "r²SCAN", "starting_structure": "a calculated one from the Alexandria database", "slab": {"atoms": 6, "thickness_A": 12.0, "surface_cell": {"a": 2.77, "b": 2.77, "gamma": 90.0}}}, "ground_state": {"method": "r²SCAN", "program": "dft", "energy_above_hull_meV_per_atom": 20, "magnetic_order": "ferromagnetic", "kind_of_order_is_decided_in_this_method": false}, "notes_on_the_results": {"notes": ["The remaining notes are on the crystal's structure and ground state.", "The magnetic order is undecided, since the lowest states are too close to rank with confidence. DFT often gives a metal weak moments that the real one lacks, so this one's may not be real.", "Spin–orbit coupling takes the ground state's largest spin moment from 0.42 to 0.13 μB."]}, "run_times": {"this_property": ["The learned potential PET-OMat, first guess at the structure, which DFT may not use (6 atoms): 9 s on 4 vCPUs (AMD EPYC).", "The learned potential PET-OMat, screening and relaxations of candidate slabs, 3 runs (at most 96 atoms): from 32 s (1 face) to 2.4 min (14 faces) on 16 vCPUs (AMD EPYC), summing to 3.7 min.", "r²SCAN relaxation in a fixed cell, 11 runs (spin-polarised, cell with vacuum): from 13 s (6 atoms, 169 k-points, 3 steps) to 8.7 min (48 atoms, 26 k-points, 5 steps) on 16 vCPUs, summing to 27 min.", "r²SCAN single point, 2 runs (6 atoms, 400 k-points, spin-polarised, cell with vacuum): 70 s to 1.7 min each on 4 vCPUs (Intel Xeon).", "r²SCAN single point, 10 runs: from 16 s (12 atoms, 1,440 k-points) to 6.0 min (48 atoms, 60 k-points, spin-polarised, cell with vacuum) on 16 vCPUs, summing to 20 min.", "Together these used 14 vCPU-hours.", "These runs were for 6 cuts of its faces together."]}}